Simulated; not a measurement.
{"formula": "RhPS", "space_group": "Pca2_1", "property": "surface energy and band edges", "of": {"face": "(0 1 0)", "termination": "S, with Rh at 0.66 Å beneath it as cut"}, "method": {"name": "r²SCAN on a slab, with HSE06 for the band edges that are marked so", "program": "dft", "known_error": "In our tests on ten faces, ionisation energies were on average 0.4 eV off in HSE06 and 0.8 in r²SCAN, and up to 1.1 and 1.7 too low (MgO), and seven faces' affinities 0.3 and 0.4 eV off on average, and up to 0.9 and 1.2; the surface energy is untested."}, "notes": ["The band edges are the crystal's own, and leave out the face's states in the gap.", "The cut breaks 12.5 Rh–S (2.43 Å) bonds per nm², for the two new faces together.", "The slab is bare and stoichiometric. A learned potential (PET-OMat) chose its cut and starting positions, from which r²SCAN relaxed it, with its middle held. A reconstruction may have been missed.", "The remaining notes are on the crystal's structure and ground state.", "The gap in r²SCAN is typically 20 to 30% too narrow, by our tests."], "values": {"surface_energy_J_per_m2": 0.9, "ionisation_energy_eV": 5.81, "electron_affinity_eV": 4.18, "ionisation_energy_hse06_eV": 6.11, "electron_affinity_hse06_eV": 3.91, "gap_at_face_eV": 1.04, "filled_surface_states_above_valence_top_eV": 0.18, "empty_surface_states_below_conduction_bottom_eV": 0.41, "tensile_surface_stress_averaged_over_directions_N_per_m": 1.7, "outer_atoms_move_out_from_slab_middle_A": {"S": 0.04}}, "structure": {"cell": {"a": 5.661, "b": 5.698, "c": 5.641}, "sites": [["Rh", "4a", 0.0091, 0.2408, 0], ["P", "4a", 0.1094, 0.1342, 0.387], ["S", "4a", 0.1096, 0.6431, 0.1043]], "relaxed_in": "r²SCAN", "starting_structure": "a calculated one from the Open Quantum Materials Database", "slab": {"atoms": 36, "thickness_A": 17.1, "surface_cell": {"a": 5.64, "b": 5.66, "gamma": 90.0}}}, "ground_state": {"method": "r²SCAN", "program": "dft", "energy_above_hull_meV_per_atom": 0, "magnetic_order": "none"}, "notes_on_the_results": {"notes": ["The band edges in HSE06 rest on its gap for the crystal, of 2.19 eV. In our tests on eight semiconductors of Ru or Ir, HSE06's gaps were 0.3 eV wider than measured on average, and r²SCAN's were the nearer in six."]}, "run_times": {"this_property": ["The learned potential PET-OMat, first guess at the structure, which DFT may not use (12 atoms): 8 s on 4 vCPUs (Intel Xeon).", "The learned potential PET-OMat, screening and relaxations of candidate slabs, 3 runs (at most 128 atoms): from 52 s (1 face) to 6.5 min (12 faces) on 16 vCPUs (AMD EPYC), summing to 8.9 min.", "r²SCAN relaxation in a fixed cell, 7 runs (cell with vacuum): from 7 s (24 atoms, 9 k-points, 5 steps) to 64 s (36 atoms, 49 k-points, 6 steps) on 16 vCPUs (Intel Xeon), summing to 3.0 min.", "r²SCAN single point, 9 runs: from 5 s (12 atoms, 80 k-points) to 23 s (36 atoms, 16 k-points, cell with vacuum) on 4 vCPUs (AMD EPYC), summing to 1.7 min.", "r²SCAN single point, 6 runs: from 18 s (36 atoms, 16 k-points, cell with vacuum) to 1.7 min (36 atoms, 100 k-points, cell with vacuum) on 16 vCPUs (Intel Xeon), summing to 4.8 min.", "r²SCAN single point with band energies, 2 runs (36 atoms, cell with vacuum): 45 s (16 k-points, bands at 28 k-points) and 83 s (25 k-points, bands at 38 k-points) on 16 vCPUs (Intel Xeon).", "r²SCAN single point with band energies, 2 runs (12 atoms, bands at 1 k-point): 4 s (36 k-points) and 5 s (54 k-points) on 4 vCPUs (AMD EPYC).", "HSE06 single point with band energies (12 atoms, 54 k-points, bands at 8 k-points): 24 s on 16 vCPUs (Intel Xeon).", "HSE06 single point, 3 runs (24 atoms, cell with vacuum): from 25 s (9 k-points) to 54 s (16 k-points) on 16 vCPUs (Intel Xeon), summing to 2.0 min.", "Together these used 5.8 vCPU-hours.", "These runs were for 3 cuts of its faces together."]}}